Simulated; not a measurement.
{"formula": "SrSbS2F", "space_group": "P-1", "property": "electric field gradients and quadrupole couplings", "method": {"name": "r²SCAN+rVV10", "program": "dft", "known_error": "In our tests on 74 crystals, 83 quadrupole couplings of various elements lay typically 10% from the measured ones, and within 25% four times in five, though small ones can be far off."}, "notes": ["The gradients are for atoms at rest. Vzz is the tensor's principal value of largest size. A coupling is the size of eQVzz/h, for the isotope's tabulated quadrupole moment Q (Stone, IAEA, INDC(NDS)-0833, 2021). A site's number counts its element's sites in the structure's order.", "Spin–orbit coupling is left out, which can move the gradients at and beside Sb. In our tests it moved some heavy elements' by next to nothing, and Bi's in Bi₂Se₃ by over half.", "The remaining notes are on the crystal's structure and ground state.", "The gap in r²SCAN+rVV10 is typically 20 to 30% too narrow, by our tests."], "values": {"sites": {"Sr1": {"Vzz_1e21_V_per_m2": 3.64, "asymmetry": 0.09, "isotope": "87Sr", "quadrupole_coupling_size_MHz": 26.9, "highest_NQR_line_MHz": 4.47}, "Sr2": {"Vzz_1e21_V_per_m2": 3.37, "asymmetry": 0.12, "isotope": "87Sr", "quadrupole_coupling_size_MHz": 24.9, "highest_NQR_line_MHz": 4.14}, "Sb1": {"Vzz_1e21_V_per_m2": -29.9, "asymmetry": 0.35, "Vzz_axis": "at 36° to its shortest bond (to S)", "isotope": "121Sb", "quadrupole_coupling_size_MHz": 393, "highest_NQR_line_MHz": 115}, "Sb2": {"Vzz_1e21_V_per_m2": -29.9, "asymmetry": 0.37, "Vzz_axis": "at 34° to its shortest bond (to S)", "isotope": "121Sb", "quadrupole_coupling_size_MHz": 393, "highest_NQR_line_MHz": 115}, "S1": {"Vzz_1e21_V_per_m2": -16.2, "asymmetry": 0.38, "isotope": "33S", "quadrupole_coupling_size_MHz": 27.1, "highest_NQR_line_MHz": 13.9}, "S2": {"Vzz_1e21_V_per_m2": 13.7, "asymmetry": 0.03, "isotope": "33S", "quadrupole_coupling_size_MHz": 23.1, "highest_NQR_line_MHz": 11.5}, "S3": {"Vzz_1e21_V_per_m2": 13.8, "asymmetry": 0.05, "isotope": "33S", "quadrupole_coupling_size_MHz": 23.1, "highest_NQR_line_MHz": 11.6}, "S4": {"Vzz_1e21_V_per_m2": -15.6, "asymmetry": 0.35, "isotope": "33S", "quadrupole_coupling_size_MHz": 26.3, "highest_NQR_line_MHz": 13.4}, "F1": {"Vzz_1e21_V_per_m2": -0.3, "asymmetry": 0.8}, "F2": {"Vzz_1e21_V_per_m2": -0.31, "asymmetry": 0.8}}}, "structure": {"cell": {"a": 5.785, "b": 5.857, "c": 13.34, "alpha": 85.58, "beta": 86.12, "gamma": 89.84}, "sites": [["Sr", "2i", 0.2318, 0.4792, 0.106], ["Sr", "2i", 0.2682, 0.0162, 0.8939], ["Sb", "2i", 0.2295, 0.9635, 0.3688], ["Sb", "2i", 0.2735, 0.5975, 0.6318], ["S", "2i", 0.1599, 0.3813, 0.3772], ["S", "2i", 0.2186, 0.9615, 0.1909], ["S", "2i", 0.2809, 0.5278, 0.8093], ["S", "2i", 0.335, 0.0203, 0.6291], ["F", "2i", 0.0001, 0.2489, 0.9993], ["F", "2i", 0.5, 0.2516, 0.9992]], "relaxed_in": "r²SCAN+rVV10", "starting_structure": "a calculated one from the Open Quantum Materials Database"}, "ground_state": {"method": "r²SCAN+rVV10", "program": "dft", "energy_above_hull_meV_per_atom": 0, "magnetic_order": "none"}, "notes_on_the_results": {"notes": ["By Löwdin's projections, Sb1's p orbital along the axis of Vzz holds 1.01 electrons, and the two across it 0.73 each on average; Sb2's p orbital along the axis of Vzz holds 0.99 electrons, and the two across it 0.73 each on average. These counts move charge from anions to cations, so they compare only between sites with like neighbours, and to about 0.03 electron. In our tests such counts followed large changes of a gradient, but not always those of about 10%."]}, "run_times": {"this_property": ["r²SCAN+rVV10 single point with electric field gradients (20 atoms, 100 k-points): 14 s on 16 vCPUs (AMD EPYC).", "r²SCAN+rVV10 single point (20 atoms, 100 k-points): 26 s on 16 vCPUs (AMD EPYC).", "Together these used 11 vCPU-minutes."]}}